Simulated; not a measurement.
{"formula": "BaPt4P6", "space_group": "C2/c", "property": "refractive index and optical absorption", "method": {"name": "r²SCAN by independent particles, moved to HSE06's gap, without excitons, local fields, phonons or spin–orbit coupling", "program": "dft", "known_error": "In our tests on 54 crystals with direct gaps over 1.2 eV, it missed the refractive index measured below the gap by 3% on average, while Abbe numbers were about a quarter too high, and absorption near the edge was often only half the measured."}, "notes": ["If p, d or f levels of Pt form a band edge, spin–orbit coupling mixes them, which can brighten a weak or forbidden transition, though not one that parity forbids, and can shrink the spread between polarisations.", "The onsets share the error of HSE06's gap. In our tests on nine compounds of Pd, Pt or Ir without moments, none an oxide, fluoride or chloride, HSE06 missed the measured gap by 0.3 eV on average, either way.", "Coordinates of k are in the reciprocal axes of the conventional cell."], "values": {"refractive_index_at_long_wavelengths": 3.91, "electronic_permittivity": 15.3, "refractive_index_at_589_nm": 4.82, "refractive_index_at_589_nm_by_polarisation": {"at 6° from c": 4.71, "along b": 4.8, "nearly perpendicular to the bc plane": 4.96}, "birefringence_at_long_wavelengths": 0.037, "birefringence_at_589_nm": 0.247, "abbe_number": null, "onset_of_direct_absorption_at_1_per_μm_eV": 1.31, "onset_above_band_gap_eV": 0.31, "onset_of_direct_absorption_at_10_per_μm_eV": 1.92, "direct_absorption_at_589_nm_per_μm": 16, "efficiency_of_an_ideal_solar_cell_0.5_μm_thick_by_direct_absorption_percent": 23.7}, "structure": {"cell": {"a": 8.413, "b": 8.038, "c": 11.54, "beta": 90.49}, "sites": [["Ba", "4e", 0, 0.1055, 0.25], ["Pt", "4a", 0, 0, 0], ["Pt", "4b", 0, 0.5, 0], ["Pt", "8f", 0.2138, 0.206, 0.7501], ["P", "8f", 0.1079, 0.4773, 0.6945], ["P", "8f", 0.1382, 0.2461, 0.949], ["P", "8f", 0.2503, 0.366, 0.4479]], "relaxed_in": "r²SCAN", "starting_structure": "a guess, made by putting other elements into another crystal's structure, and relaxing or resizing it with learned potentials"}, "ground_state": {"method": "r²SCAN", "program": "dft", "energy_above_hull_meV_per_atom": 3, "magnetic_order": "none"}, "notes_on_the_results": {"notes": ["Every transition is moved up by 0.27 eV, which makes the least direct gap 1.14 eV, as in HSE06. The band gap in HSE06 is 0.99 eV, and without phonons nothing is absorbed between the two.", "The transition across r²SCAN's least direct gap, at a point near k = (0.63, 0, −0.02), is weak: its Kane energy 2|p|²/m is 0.62 eV, as a mean over polarisations. The first transition at that point whose mean Kane energy is 1 eV or more lies 0.81 eV higher.", "Some polarisation reaches 1 per μm at 1.16 eV, and at 1.58 eV all of them do, a spread of 0.42 eV. The first polarisation lies at 38° from c and the last along b, 90° apart.", "Up to 8 eV, the mean ε₂, smoothed by 0.1 eV, has a peak of 22 at 3.2 eV.", "Light of 589 nm lies above the direct gap, so the index there is the real part of a complex one, which we haven't tested and which can change fast with the wavelength. The mean index doesn't rise from 656 nm to 486, where it is 4.81 and 4.80, so it has no Abbe number.", "Sunlight (AM1.5G) offers 48.5 mA/cm² above the band gap of 0.99 eV, of which a film 500 nm thick on a mirror, with no reflection at its front, absorbs 36.9 by direct transitions. With only the radiative loss of a perfect absorber with that gap, a film's efficiency would be 23.7%.", "Spin–orbit coupling, which is left out, widens the band gap by 0.05 eV, but hardly changes the least direct one.", "The remaining notes are on the crystal's structure and ground state.", "At its size, the gap in r²SCAN is typically 20 to 40% too narrow, by our tests, and can be under half the real one."]}, "run_times": {"this_property": ["HSE06 single point with band energies (22 atoms, 48 k-points, bands at 7 k-points): 70 s on 32 vCPUs (Intel Xeon).", "r²SCAN single point with independent-particle optics (22 atoms, 96 k-points, 48-point k-mesh for the optics, 240 bands, k·p interpolation between the k-points): 99 s on 16 vCPUs (Intel Xeon).", "r²SCAN single point with independent-particle optics (22 atoms, 96 k-points, 1 k-point for the optics, 80 empty bands): 34 s on 16 vCPUs (Intel Xeon).", "Together these used 73 vCPU-minutes."]}}